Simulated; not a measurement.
{"formula": "Pd2Sn8Sb", "space_group": "P1", "property": "Mössbauer parameters", "of": {"nucleus": "121Sb"}, "method": {"name": "r²SCAN", "program": "dft", "known_error": "In our tests its isomer shifts missed 16 measured ones by 0.5 mm/s on average, and its quadrupole couplings missed 83 measured ones of various elements, three of them Sb's, by 10% in the median."}, "notes": ["The parameters are for atoms at rest. Velocities are for the γ ray of 37.13 keV. The coupling is eQVzz, for the ground level's tabulated quadrupole moment Q of −543 mb (Stone, IAEA, INDC(NDS)-0833, 2021).", "The isomer shift is against InSb, from the density at the nucleus by a straight line that is fitted to the measured shifts of 16 sites. In our tests that line put InSb itself at +0.47 mm/s, and not at zero. How well it ranks similar crystals hasn't been tested.", "Spin–orbit coupling is left out, which can move the gradients at and beside Sn and Sb. In our tests it moved some heavy elements' by next to nothing, and Bi's in Bi₂Se₃ by over half.", "The remaining notes are on the crystal's structure and ground state.", "r²SCAN puts grey tin, the reference for Sn, about 0.1 eV per atom too far below white tin, the metal (against the real difference in Mehl et al., arXiv:2010.07168). So a metal's formation energy can be about 0.1 eV too high for each Sn atom, as our fit to measured intermetallics also finds, with a wide scatter. That changes its energy above the hull only where elemental Sn is a competing phase."], "caution": "The crystal's structure or ground state is in some doubt; see the notes after the results.", "values": {"sites": {"Sb": {"isomer_shift_mm_per_s": -2.4, "quadrupole_coupling_mm_per_s": -3.77, "Vzz_1e21_V_per_m2": 8.59, "asymmetry": 0.74, "Vzz_axis": "at 71° to its shortest bond (to Sn)"}}}, "structure": {"cell": {"a": 5.167, "b": 6.528, "c": 8.894, "alpha": 85.53, "beta": 81.65, "gamma": 75.48}, "sites": [["Pd", "1a", 0, 0, 0], ["Pd", "1a", 0.3881, 0.9664, 0.7258], ["Sn", "1a", 0.4063, 0.6435, 0.952], ["Sn", "1a", 0.4095, 0.7486, 0.4732], ["Sn", "1a", 0.4659, 0.1743, -0.0222], ["Sn", "1a", 0.5731, 0.2687, 0.5478], ["Sn", "1a", 0.7756, 0.7011, 0.1685], ["Sn", "1a", 0.9246, 0.7891, 0.7409], ["Sn", "1a", 0.9757, 0.0338, 0.3115], ["Sn", "1a", 0.9714, 0.3174, 0.7568], ["Sb", "1a", 0.2323, 0.3825, 0.2725]], "relaxed_in": "r²SCAN", "starting_structure": "a calculated one from the Alexandria database"}, "ground_state": {"method": "r²SCAN", "program": "dft", "energy_above_hull_meV_per_atom": 130, "magnetic_order": "none"}, "notes_on_the_results": {"notes": ["By Löwdin's projections, Sb's valence shell holds 1.72 s and 3.21 p electrons, of which the p orbital along the axis of Vzz holds 1.03 electrons, and the two across it 1.09 each on average. These counts move charge from anions to cations, so they compare only between sites with like neighbours, and to about 0.03 electron. In our tests an imbalance of under 0.2 electron followed the gradient poorly. In a few test crystals an s electron was worth about −19 mm/s of shift, and a p electron +1.", "The remaining notes are on the crystal's structure and ground state.", "The crystal's relaxation moved far from the starting structure."]}, "run_times": {"this_property": ["r²SCAN single point with electric field gradients, 2 runs (11 atoms): 54 s (726 k-points) and 65 s (350 k-points) on 16 vCPUs.", "r²SCAN single point (11 atoms, 350 k-points): 1.8 min on 16 vCPUs (Intel Xeon).", "Together these used 61 vCPU-minutes."]}}